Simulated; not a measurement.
{"formula": "PSe", "space_group": "C2/m", "property": "orbital make-up of the electronic states", "method": {"name": "r²SCAN+rVV10, with Löwdin's projections of the states", "program": "our DFT code", "known_error": "In our tests on 61 crystals, our DFT code and VASP agreed within 0.05 eV on a centre and 1 point on a share nine times in ten, but another choice of orbitals often changes a share by 10 to 60% of itself, and typically moves a centre by 0.1 eV, or by 0.3 for an early metal's d and 0.7 for a metal's p."}, "notes": ["Our DFT code projects the states on free atoms' orbitals, made orthogonal by Löwdin's method, and our own script averages over energy, so counts and shares are approximate.", "A shell's centre is the mean energy of the middle 80% of its filled states, over all its element's atoms, and its marks are the means around their 10% and 90% points. Its count includes its share of the bonds, so a formally empty shell has one too.", "Energies are from the valence-band top, and states are counted down to −17 eV. A shell may have gaps between its marks, so its centre is a mean and needn't be a level. Weight in a distant band can pull a mark far out, and the centre too.", "The shares of the highest filled and the lowest empty state are means over any states that are degenerate with them. Those within 0.3 eV can differ, since a flatter band nearby can outweigh that state.", "The rest of the states lies in shells that aren't named, such as most elements' outer s, or in no orbital, as between the atoms.", "These states are calculated without spin–orbit coupling, which would split Se 4p."], "caution": "The crystal's structure or ground state is in some doubt; see the notes after the results.", "values": {"filled_shells": {"P 3p": {"electrons_per_atom": 3.0, "centre_eV": null, "lower_mark_eV": null, "upper_mark_eV": -1.6}, "Se 4p": {"electrons_per_atom": 4.2, "centre_eV": -3.63, "lower_mark_eV": -8.0, "upper_mark_eV": -1.4}}, "shares_within_0.3_eV_of_the_valence_band_top_percent": {"Se 4p": 47, "P 3p": 45, "the rest": 9}, "shares_within_0.3_eV_of_the_conduction_band_bottom_percent": {"P 3p": 48, "Se 4p": 34, "the rest": 18}, "shares_of_the_highest_filled_state_percent": {"P 3p": 47, "Se 4p": 44, "the rest": 9}, "shares_of_the_lowest_empty_state_percent": {"P 3p": 48, "Se 4p": 25, "the rest": 27}}, "structure": {"cell": {"a": 12.809, "b": 3.363, "c": 4.736, "beta": 99.93}, "sites": [["P", "4i", 0.078, 0, 0.4264], ["Se", "4i", 0.3535, 0, 0.2607]], "relaxed_in": "r²SCAN+rVV10", "starting_structure": "a calculated one from the Alexandria database"}, "ground_state": {"method": "r²SCAN+rVV10", "program": "our DFT code", "energy_above_hull_meV_per_atom": 61, "magnetic_order": "none"}, "notes_on_the_results": {"notes": ["Part of P 3p lies far down, among the s bands, which pull its lower mark down to −11.9 eV, and can pull its centre too, which comes out at −4.80 eV, so neither is given as a value.", "The remaining notes are on the crystal's structure and ground state.", "The crystal lies 61 meV per atom above another structure of this formula, one from the Materials Project in space group P2_1/c.", "At its size, the gap in r²SCAN+rVV10 is typically 20 to 40% too narrow, by our tests, and can be under half the real one."]}, "run_times": {"this_property": ["Our DFT code, r²SCAN+rVV10 single point with density of states (4 atoms, 567 k-points, 3,468-point k-mesh for the density of states): 18 s on 16 vCPUs (Intel Xeon)."]}}